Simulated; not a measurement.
{"formula": "MoPd4Pt4", "space_group": "I4/mmm", "property": "electric field gradients and quadrupole couplings", "method": {"name": "r²SCAN", "program": "our DFT code", "known_error": "These runs use's own PAW data, which differ from the ground state's."}, "notes": ["The gradients are for atoms at rest. Vzz is the tensor's principal value of largest size. A coupling is the size of eQVzz/h, for the isotope's tabulated quadrupole moment Q (Stone, IAEA, INDC(NDS)-0833, 2021).", "Spin–orbit coupling is left out, which can move the gradients at and beside Pt. In our tests it moved some heavy elements' by next to nothing, and Bi's in Bi₂Se₃ by over half.", "We haven't compared a gradient at Pt with measurement, so the known error doesn't cover it."], "caution": "Some of these results are doubtful; see the notes after them.", "structure": {"cell": {"a": 8.318, "c": 3.902}, "sites": [["Mo", "2a", 0, 0, 0], ["Pd", "8h", 0.3383, 0.3383, 0], ["Pt", "8i", 0.3279, 0, 0]], "relaxed_in": "r²SCAN", "starting_structure": "a calculated one, made by putting other elements into a structure from the Materials Project or the Crystallography Open Database and relaxing it with the learned potential PET-OMat"}, "values": {"sites": {"Mo": {"Vzz_1e21_V_per_m2": -1.27, "asymmetry": 0.0, "isotope": "95Mo", "quadrupole_coupling_size_MHz": 0.675, "highest_NQR_line_MHz": 0.202}, "Pd": {"Vzz_1e21_V_per_m2": -4.66, "asymmetry": 0.28, "isotope": "105Pd", "quadrupole_coupling_size_MHz": 74.4, "highest_NQR_line_MHz": 22.0}, "Pt": {"Vzz_1e21_V_per_m2": 11.2, "asymmetry": 0.16, "Vzz_axis": "at right angles to c (along its bonds to Mo and Pt)"}}}, "ground_state": {"method": "r²SCAN", "program": "our DFT code", "energy_above_hull_meV_per_atom": 9, "magnetic_order": "none"}, "notes_on_the_results": {"notes": ["By Löwdin's projections in our DFT code, Pt's d orbitals hold 8.97 electrons, and dxy + dx²−y² − (dxz + dyz)/2 − dz² is +0.13, with z along the axis of Vzz. These counts move charge from anions to cations, so they compare only between sites with like neighbours, and to about 0.03 electron. A positive imbalance makes Vzz more positive, but uneven p orbitals, which aren't counted, often outweigh it.", "The gradient at Pd and Pt is what is left of large parts that cancel. In our repeats of gradients over 0.3 × 10²¹ V/m² that passed our other checks, our DFT code's and VASP's sizes differed by over a quarter at 3 of 36 sites of Pd.", "At Mo and Pd, a coarser mesh of k-points may change the gradient by up to a quarter, or by 0.04 × 10²¹ V/m² where it is small.", "The remaining notes are on the crystal's structure and ground state.", "Another structure of this formula, one from Alexandria in space group I4/mmm too but with its atoms arranged differently, lies 8 meV per atom below the crystal."]}, "run_times": {"this_property": ["Our DFT code, r²SCAN single point with electric field gradients (9 atoms, 3,000 k-points): 68 s on 4 vCPUs (Intel Xeon).", "Our DFT code, r²SCAN single point with electric field gradients on a coarser k-mesh as a check (9 atoms, 1,440 k-points): 58 s on 4 vCPUs (Intel Xeon).", "Our DFT code, r²SCAN single point (9 atoms, 648 k-points): 26 s on 4 vCPUs (AMD EPYC).", "Together these used 10 vCPU-minutes."]}}